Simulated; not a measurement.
{"formula": "MgNi2Zn", "space_group": "P4/mmm", "property": "orbital make-up of the electronic states", "method": {"name": "r²SCAN, with Löwdin's projections of the states", "program": "our DFT code", "known_error": "In our tests on 61 crystals, our DFT code and VASP agreed within 0.05 eV on a centre and 1 point on a share nine times in ten, but another choice of orbitals often changes a share by 10 to 60% of itself, and typically moves a centre by 0.1 eV, or by 0.3 for an early metal's d and 0.7 for a metal's p."}, "notes": ["Our DFT code projects the states on free atoms' orbitals, made orthogonal by Löwdin's method, and our own script averages over energy, so counts and shares are approximate.", "A shell's centre is the mean energy of the middle 80% of its filled states, over all its element's atoms, and its marks are the means around their 10% and 90% points. Its count includes its share of the bonds, so a formally empty shell has one too.", "In our tests against measurement (in arXiv:1505.05245 and arXiv:2007.11150), r²SCAN put the d states of Zn and Cd 1.6 to 3.2 eV too high.", "Energies are from the Fermi level, and states are counted down to −12 eV, or −17 for Zn 3d. A shell may have gaps between its marks, so its centre is a mean and needn't be a level. Weight in a distant band can pull a mark far out, and the centre too.", "Densities of states are of both spins, and are converged to about 5%, except beside narrow peaks and in dips. Those at the Fermi level are averaged over about 0.1 eV, so beside a steep edge they take in its tail."], "caution": "Some of these results are doubtful; see the notes after them.", "structure": {"cell": {"a": 3.903, "c": 3.255}, "sites": [["Mg", "1a", 0, 0, 0], ["Ni", "2e", 0, 0.5, 0.5], ["Zn", "1c", 0.5, 0.5, 0]], "relaxed_in": "r²SCAN", "starting_structure": "a calculated one from the Alexandria database"}, "values": {"filled_shells": {"Ni 3d": {"electrons_per_atom": 9.1, "centre_eV": -1.72, "lower_mark_eV": -3.0, "upper_mark_eV": -0.9}, "Zn 3d": {"electrons_per_atom": 10.0, "centre_eV": -7.34, "lower_mark_eV": -7.5, "upper_mark_eV": -7.0}}, "states_at_the_fermi_level_per_eV_per_atom": 0.27, "mean_states_per_eV_per_atom_in_ranges_from_the_fermi_level": {"−1.5 to 0 eV": 1.48, "−0.3 to 0 eV": 0.26, "0 to 0.3 eV": 0.28, "0 to 1.5 eV": 0.35}, "shares_at_the_fermi_level_percent": {"Ni 3d": 50, "Zn 3d": 1, "the rest": 49}, "states_at_the_fermi_level_per_eV_per_atom_of_its_element": {"Ni 3d": 0.27, "Zn 3d": 0.012}}, "ground_state": {"method": "r²SCAN", "program": "our DFT code", "energy_above_hull_meV_per_atom": 44, "magnetic_order": "none"}, "notes_on_the_results": {"notes": ["Within 1.5 eV of the Fermi level the density of states, per eV and atom and averaged over about 0.1 eV, is highest (3.37) at −1.25 eV. It stays above half of that from −2.43 to −0.88 eV, which reaches beyond those 1.5 eV. Within 1.5 eV of the Fermi level it is lowest (0.25) at −0.15 eV.", "The rest of the states lies in shells that aren't named, such as most elements' outer s, or in no orbital, as between the atoms. At the Fermi level it is so large that the named shells are a poor description. Most metals' empty p shells aren't projected on, so their neighbours' counts and shares take in part of that weight."]}, "run_times": {"this_property": ["Our DFT code, r²SCAN single point with density of states (4 atoms, 891 k-points, 5,780-point k-mesh for the density of states): 14 s on 4 vCPUs (AMD EPYC)."]}}